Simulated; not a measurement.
{"formula": "Hf4InC2Te", "space_group": "P-6m2", "property": "orbital make-up of the electronic states", "method": {"name": "r²SCAN, with Löwdin's projections of the states", "program": "our DFT code", "known_error": "In our tests on 61 crystals, our DFT code and VASP agreed within 0.05 eV on a centre and 1 point on a share nine times in ten, but another choice of orbitals often changes a share by 10 to 60% of itself, and typically moves a centre by 0.1 eV, or by 0.3 for an early metal's d and 0.7 for a metal's p."}, "notes": ["Our DFT code projects the states on free atoms' orbitals, made orthogonal by Löwdin's method, and our own script averages over energy, so counts and shares are approximate.", "A shell's centre is the mean energy of the middle 80% of its filled states, over all its element's atoms, and its marks are the means around their 10% and 90% points. Its count includes its share of the bonds, so a formally empty shell has one too.", "Energies are from the Fermi level, and states are counted down to −17 eV. A shell may have gaps between its marks, so its centre is a mean and needn't be a level. Weight in a distant band can pull a mark far out, and the centre too.", "Densities of states are of both spins, and are converged to about 5%, except beside narrow peaks and in dips. Those at the Fermi level are averaged over about 0.1 eV, so beside a steep edge they take in its tail.", "The rest of the states lies in shells that aren't named, such as most elements' outer s, or in no orbital, as between the atoms. Most metals' empty p shells aren't projected on, so their neighbours' counts and shares take in part of that weight.", "These states are calculated without spin–orbit coupling, which would split Hf 5d, In 5p and Te 5p."], "values": {"filled_shells": {"Hf 5d": {"electrons_per_atom": 3.0, "centre_eV": null, "lower_mark_eV": null, "upper_mark_eV": -0.7}, "In 5s": {"electrons_per_atom": 1.2, "centre_eV": -5.45, "lower_mark_eV": -7.9, "upper_mark_eV": -2.6}, "In 5p": {"electrons_per_atom": 2.2, "centre_eV": -2.47, "lower_mark_eV": -6.5, "upper_mark_eV": -0.9}, "C 2p": {"electrons_per_atom": 3.3, "centre_eV": -3.76, "lower_mark_eV": -5.4, "upper_mark_eV": -2.7}, "Te 5s": {"electrons_per_atom": 1.6, "centre_eV": -12.83, "lower_mark_eV": -14.3, "upper_mark_eV": -9.0}, "Te 5p": {"electrons_per_atom": 4.3, "centre_eV": -4.49, "lower_mark_eV": -6.9, "upper_mark_eV": -1.4}}, "states_at_the_fermi_level_per_eV_per_atom": 0.15, "mean_states_per_eV_per_atom_in_ranges_from_the_fermi_level": {"−1.5 to 0 eV": 0.41, "−0.3 to 0 eV": 0.23, "0 to 0.3 eV": 0.15, "0 to 1.5 eV": 0.38}, "shares_at_the_fermi_level_percent": {"Hf 5d": 77, "Te 5p": 7, "In 5p": 7, "C 2p": 4, "In 5s": 2, "the rest": 3}, "states_at_the_fermi_level_per_eV_per_atom_of_its_element": {"Hf 5d": 0.24, "In 5s": 0.022, "In 5p": 0.087, "C 2p": 0.024, "Te 5s": 0.001, "Te 5p": 0.089}}, "structure": {"cell": {"a": 3.414, "c": 13.936}, "sites": [["Hf", "2g", 0, 0, 0.3458], ["Hf", "2h", "1/3", "2/3", 0.1752], ["In", "1a", 0, 0, 0], ["C", "2i", "2/3", "1/3", 0.2599], ["Te", "1d", "1/3", "2/3", 0.5]], "relaxed_in": "r²SCAN", "starting_structure": "a calculated one from the Open Quantum Materials Database"}, "ground_state": {"method": "r²SCAN", "program": "our DFT code", "energy_above_hull_meV_per_atom": 50, "magnetic_order": "none"}, "notes_on_the_results": {"notes": ["Part of Hf 5d lies far down, among the s bands, which pull its lower mark down to −8.9 eV, and can pull its centre too, which comes out at −3.19 eV, so neither is given as a value.", "Within 1.5 eV of the Fermi level the density of states, per eV and atom and averaged over about 0.1 eV, is highest (0.88) at the lower end of that range. Within 1.5 eV of the Fermi level it is lowest (0.14) at +0.10 eV."]}, "run_times": {"this_property": ["Our DFT code, r²SCAN single point with density of states (8 atoms, 432 k-points, 2,420-point k-mesh for the density of states): 77 s on 4 vCPUs (AMD EPYC)."]}}